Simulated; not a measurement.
{"property": "adsorption energy", "adsorbate": "Ta(NtBu)(NEt2)3", "adsorbate_name": "(tert-butylimido)tris(diethylamido)tantalum", "adsorbate_formula": "C16H39N4Ta", "surface": "bare W(110)", "series": ["Adsorption of compounds of Ta on bare W(110), changing the ligands", "Adsorption of Ta(NtBu)(NEt2)3 on the close-packed faces of bare metals, changing the metal", "Adsorption of Ta(NtBu)(NEt2)3 on the metals, nitrides and oxides that meet in selective deposition, changing the surface"], "definition": "The energy of the slab with one adsorbate, less those of the relaxed clean slab and the free adsorbate, so that a negative one means binding. It has no zero-point, thermal or spin–orbit term.", "method": "Plane-wave PAW DFT, with a dipole correction and Gaussian smearing of 0.2 eV, extrapolated to none. r²SCAN+rVV10 relaxed the slabs at a cutoff of 570 eV with a shifted 2×2 mesh, and their energies are single points with a shifted 3×3 mesh. rev-vdW-DF2 and vdW-DF2 each relaxed the lowest structure and its references again, with no search of its own (so a looser form may be lower in it) and with the slab scaled to its own lattice, at 510 eV (570 for vdW-DF2). The free adsorbate is in a box, at Γ with 0.01 eV of smearing, relaxed from a conformer that the learned potential OrbMol chose. The DFT code's cutoffs are the middle of a smooth edge, and its single points have its search for lower electronic states. The slab's runs have no spin.", "slab": "The slab was cut from the bulk crystal, with 4 atomic layers. The lowest 2 are held at the bulk's places. Its pattern was then repeated in a wider cell. Its cell has 84 W, and one adsorbate on one side, which is 0.67 per nm².", "search": "The learned potential PET-MAD with D3 and another learned potential proposed poses from 240 starts and 48 further moves. DFT took a few steps in 10 trials, and went on to relax 4. The search was for the whole molecule, and didn't look for its reactions, whose products may lie much lower. Starts were put in contact, so a barrier may lie between the gas and a structure here.", "known_errors": "Against 16 measured energies of NH₃ and small organic molecules on Cu, Ag, Au and Pt, r²SCAN+rVV10 failed our check. It missed them by 0.22 eV on average (31% of their mean), always binding too strongly, and changes between like cases by 0.22 eV (42%). The other methods' errors in the energies were 11% in rev-vdW-DF2, 34% in vdW-DF2 and 55% in RPBE (4 cases). None of those adsorbates had Ta. Against the RPA on its own structures, on Cu, Ru, Mo and TiN, r²SCAN+rVV10 bound molecules more strongly by 0.42 eV on average (44%, in 38 cases), and atoms and radicals by 0.45 eV (12%, in 17). rev-vdW-DF2 did so by 21% and 13%. In 70 random cases, two searches that were at least as thorough as this one differed by over 0.05 eV in five (by up to 1.2 eV, or about 50%), and in a sixth only one of them found a minimum with the molecule whole. So a lower structure is missed in a few per cent or more. In 25 cases, 1.3 to 2 times the area moved the energy by 0.02 eV on average (1%), and 0.19 at most. On ten metallic faces two more held layers moved CO's and O's energies by 0.06 eV on average (2%), and by 0.13 at most.", "adsorption_energy_eV": {"r²SCAN+rVV10": -3.19, "rev-vdW-DF2": -2.61, "vdW-DF2": -0.37}, "agreement": "The 3 functionals agree on the sign. They span 2.82 eV, or 88% of r²SCAN+rVV10's value.", "log10_of_the_desorption_rate_per_s": {"about": "Only an estimate, which takes the binding energy for the barrier. Its prefactor of 1e16 per second is assumed, and could be off by two or three powers of ten. Each 0.1 eV of error in the energy is about another, and r²SCAN+rVV10 mostly binds too strongly, so the true rate is probably higher, and may lie outside the range. A reaction may come first.", "150 °C": {"r²SCAN+rVV10": -22, "range_over_the_functionals": [-22, 12]}, "300 °C": {"r²SCAN+rVV10": -12, "range_over_the_functionals": [-12, 13]}}, "in_r²SCAN+rVV10": {"geometry": {"about": "A bond here is a distance within 0.4 Å of the sum of two covalent radii, or 0.3 Å with H.", "binding": "Its Ta is bonded to 3 W of the surface; 3 of its N are each bonded to 1 W of the surface; 3 of its H are each bonded to 1 W of the surface; 1 of its C is bonded to 1 W of the surface.", "bonds_to_the_surface": {"adsorbate Ta (which had bonds to 4 N) to surface W": {"ang": [2.94, 2.95, 3.72], "bond_index_ICOBI": [0.36, 0.37, null]}, "adsorbate N (which had bonds to 1 C and 1 Ta) to surface W": {"ang": [2.09], "bond_index_ICOBI": [0.66]}, "adsorbate N (which had bonds to 2 C and 1 Ta) to surface W": {"ang": [2.36, 2.39], "bond_index_ICOBI": [0.34, 0.33]}, "adsorbate H (which had bonds to 1 C) to surface W": {"ang": [2.12, 2.15, 2.16], "bond_index_ICOBI": [0.07, 0.06, 0.05]}, "adsorbate C (which had bonds to 1 C, 2 H and 1 N) to surface W": {"ang": [2.68], "bond_index_ICOBI": [0.09]}}, "height_of_its_lowest_N_over_the_outermost_W_ang": 2.34, "its_most_changed_bonds_free_and_adsorbed_ang": {"Ta–N": [[1.782, 1.956], [1.984, 2.138], [2.015, 2.138], [2.0, 2.097]], "C–N": [[1.434, 1.486], [1.457, 1.502], [1.458, 1.486], [1.459, 1.485]], "C–H": [[1.092, 1.12], [1.093, 1.115], [1.099, 1.119], [1.092, 1.112]]}, "largest_move_in_the_slab_but_for_H_ang": {"W": 0.27}, "shortest_distance_to_its_periodic_images_ang": 3.86}, "parts_of_the_energy_eV": {"straining_the_slab": 0.69, "straining_the_adsorbate": 3.48, "between_its_periodic_images_without_the_slab": -0.04, "joining_the_two_in_those_shapes": -7.32}, "rVV10's_term_within_the_whole_eV": -2.02, "bader_charges_e": {"net_on_the_adsorbate's_atoms": -0.77, "at_its_closest_bonds_before_and_after": {"adsorbate N (which had bonds to 1 C and 1 Ta)": [-1.32, -1.31], "adsorbate N (which had bonds to 2 C and 1 Ta)": [-1.24, -1.21], "adsorbate H (which had bonds to 1 C)": [-0.01, -0.07], "adsorbate C (which had bonds to 1 C, 2 H and 1 N)": [0.39, 0.25]}}, "dipole_of_the_free_adsorbate_debye": 1.63, "work_function_clean_and_covered_eV": [4.99, 3.1], "d_band_centre_of_the_clean_site_from_the_fermi_level_eV": {"W": 0.01}, "other_relaxed_structures": [{"binding": "Its Ta is bonded to 2 W of the surface; 3 of its N are each bonded to 1 W of the surface; 4 of its H are each bonded to 1 W of the surface; 1 of its C is bonded to 1 W of the surface.", "closest_bonds": ["adsorbate Ta (which had bonds to 4 N) to surface W, 2.90 Å", "adsorbate Ta (which had bonds to 4 N) to surface W, 2.95 Å"], "energy_from_the_same_zero_eV": -3.08}, {"binding": "Its Ta is bonded to 2 W of the surface; 3 of its N are each bonded to 1 W of the surface; 5 of its H are each bonded to 1 W of the surface.", "closest_bonds": ["adsorbate Ta (which had bonds to 4 N) to surface W, 2.94 Å", "adsorbate Ta (which had bonds to 4 N) to surface W, 2.94 Å"], "energy_from_the_same_zero_eV": -3.06}], "structure": {"about": "In Å, from the slab's nearest atom, with z along the outward normal.", "cell_ang": [[12.938, 0.0, 0.0], [-5.986, 11.47, 0.0], [0.0, 0.0, 31.0]], "adsorbate": ["Ta 0.94 1.53 2.30", "C -2.25 -1.06 2.76", "C -0.73 -1.13 2.95", "C -0.45 -0.91 4.44", "C -0.27 -2.56 2.64", "N -0.05 -0.14 2.08", "H -2.77 -1.64 3.53", "H -2.57 -1.58 1.83", "H -2.62 -0.04 2.77", "H -1.01 -1.63 5.03", "H -0.73 0.09 4.74", "H 0.61 -1.04 4.66", "H 0.81 -2.67 2.65", "H -0.71 -2.90 1.67", "H -0.69 -3.27 3.34", "C -2.82 3.69 3.05", "C -1.76 2.66 2.73", "N -0.45 3.15 2.18", "C -0.24 4.61 2.29", "C 0.06 5.38 3.58", "H -3.08 4.33 2.19", "H -2.53 4.35 3.88", "H -3.73 3.17 3.33", "H -2.17 1.95 2.00", "H -1.57 2.06 3.63", "H -1.14 5.12 1.84", "H 0.64 4.84 1.65", "H 0.19 6.42 3.27", "H 1.00 5.05 4.03", "H -0.73 5.34 4.32", "C 2.94 1.89 6.07", "C 1.97 1.07 5.22", "N 1.05 1.83 4.38", "C 0.29 2.75 5.22", "C -0.52 2.16 6.38", "H 3.69 1.23 6.51", "H 2.44 2.40 6.90", "H 3.47 2.65 5.49", "H 1.42 0.41 5.90", "H 2.55 0.40 4.59", "H 0.98 3.50 5.65", "H -0.39 3.31 4.60", "H 0.09 1.58 7.07", "H -0.96 2.98 6.95", "H -1.33 1.52 6.03", "C 2.98 -1.34 2.64", "C 3.76 -0.06 2.63", "N 3.05 1.18 2.21", "C 3.94 2.28 2.64", "C 3.34 3.65 2.86", "H 3.65 -2.20 2.62", "H 2.26 -1.41 1.80", "H 2.34 -1.41 3.52", "H 4.67 -0.16 1.99", "H 4.17 0.10 3.64", "H 4.41 1.99 3.59", "H 4.81 2.36 1.95", "H 4.15 4.37 3.03", "H 2.79 4.05 1.99", "H 2.66 3.65 3.71"], "nearest_atoms_of_the_slab": ["W 0.00 0.00 0.00", "W 0.17 -2.74 -0.25", "W -2.54 -1.09 -0.26", "W 2.70 -1.66 -0.30", "W -0.38 5.49 -0.24", "W 5.05 2.21 -0.29", "W 2.33 3.81 -0.29", "W -0.23 2.72 -0.13", "W 2.54 1.09 -0.12", "W -2.73 1.64 -0.31", "W 5.23 -0.55 -0.31", "W -2.94 4.37 -0.32", "W -2.35 -3.85 -0.31", "W 2.12 6.56 -0.29", "W 4.84 4.93 -0.30", "W -5.04 -2.20 -0.28", "W 0.38 -5.47 -0.29", "W -3.10 7.09 -0.30", "W -5.42 3.28 -0.28", "W 5.41 -3.28 -0.28", "W 7.72 0.55 -0.28"]}}, "as_the_other_functionals_relaxed_it": {"rev-vdW-DF2": {"lattice_longer_by_percent": 0.3, "binding": "Its Ta is bonded to 2 W of the surface; 3 of its N are each bonded to 1 W of the surface; 4 of its H are each bonded to 1 W of the surface; 1 of its C is bonded to 1 W of the surface.", "bond_from_its_Ta_to_W_ang": 2.95}, "vdW-DF2": {"lattice_longer_by_percent": 2.7, "binding": "Its Ta is bonded to 1 W of the surface; 3 of its N are each bonded to 1 W of the surface.", "bond_from_its_Ta_to_W_ang": 3.11}}, "orbital_levels_from_the_vacuum_eV": {"about": "An empty level within 1.2 eV of the vacuum is left out.", "r²SCAN+rVV10": {"free_adsorbate": {"highest_filled": -4.75}}}, "runs_below": "They are those on the slab with its adsorbate, and any that ran out of memory. The references' had like inputs, and are left out with their warnings. The first steps were stopped after six on purpose, which the DFT code can call a failure.", "run_times": ["relaxations with a learned potential, and not DFT (144 atoms): 55 s on one shared H100.", "search for poses with the learned potential PET-MAD-S 1.6.0 and D3 (144 atoms): 1,949 s on 16 vCPUs (AMD EPYC).", "r²SCAN+rVV10 first steps from several poses in the DFT code, 3 runs (144 atoms): 1,581 to 3,089 s each on 8 vCPUs (AMD EPYC).", "r²SCAN+rVV10 relaxation, 4 runs (144 atoms): 1,613 to 2,573 s each on 8 vCPUs (AMD EPYC, Intel Xeon).", "run in the DFT code that needed more memory: 639 s on 16 vCPUs (AMD EPYC).", "r²SCAN+rVV10 single point (144 atoms): 1,169 s on 32 vCPUs (AMD EPYC).", "r²SCAN+rVV10 single point, 2 runs (144 atoms): 545 to 589 s each on 16 vCPUs (AMD EPYC, Intel Xeon).", "rev-vdW-DF2 relaxation (144 atoms): 489 s on 8 vCPUs (AMD EPYC).", "rev-vdW-DF2 single point (144 atoms): 164 s on 16 vCPUs (AMD EPYC).", "run in the DFT code that needed more memory, 2 runs: 37 to 130 s each on 8 vCPUs (AMD EPYC).", "vdW-DF2 relaxation (144 atoms): 510 s on 16 vCPUs (AMD EPYC).", "vdW-DF2 single point (144 atoms): 204 s on 16 vCPUs (AMD EPYC)."]}